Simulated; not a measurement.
{"formula": "SrCuF4", "space_group": "Cmc2_1", "property": "refractive index and optical absorption", "method": {"name": "r²SCAN by independent particles, moved to HSE06's gap, without excitons, local fields, phonons or spin–orbit coupling", "program": "dft", "known_error": "We have no test on magnets, and in our tests on 54 other crystals with direct gaps over 1.2 eV, it missed the refractive index measured below the gap by 3% on average."}, "notes": ["The onsets share the error of HSE06's gap. In our tests on 44 magnetic insulators of 3d metals, HSE06 missed the measured gap, mostly an edge of absorption, by 0.7 eV on average, and was usually too wide.", "The remaining notes are on the crystal's structure and ground state.", "r²SCAN can choose the wrong magnetic order, or give one to a crystal that really has none."], "caution": "Some of these results are doubtful; see the notes after them.", "structure": {"cell": {"a": 3.912, "b": 14.409, "c": 5.801}, "sites": [["Sr", "4a", 0, 0.1611, 0], ["Cu", "4a", 0, 0.4172, 0.0581], ["F", "4a", 0, 0.0812, 0.5852], ["F", "4a", 0, 0.3053, 0.2346], ["F", "4a", 0, 0.3242, 0.7627], ["F", "4a", 0, 0.4635, 0.4361]], "relaxed_in": "r²SCAN", "starting_structure": "a calculated one from the Open Quantum Materials Database"}, "values": {"refractive_index_at_long_wavelengths": 1.51, "electronic_permittivity": 2.29, "refractive_index_at_589_nm": 1.53, "refractive_index_at_589_nm_by_polarisation": {"along a": 1.6, "along b": 1.5, "along c": 1.49}, "birefringence_at_long_wavelengths": 0.098, "birefringence_at_589_nm": 0.112, "abbe_number": 46, "onset_of_direct_absorption_at_1_per_μm_eV": 4.7, "onset_above_band_gap_eV": 0.04, "onset_of_direct_absorption_at_10_per_μm_eV": 4.71, "direct_absorption_at_589_nm_per_μm": 0, "efficiency_of_an_ideal_solar_cell_0.5_μm_thick_by_direct_absorption_percent": 0.0}, "ground_state": {"method": "r²SCAN", "program": "dft", "energy_above_hull_meV_per_atom": 42, "magnetic_order": "antiferromagnetic"}, "notes_on_the_results": {"notes": ["Every transition is moved up by 3.32 eV, which makes the least direct gap 4.70 eV, as in HSE06. The band gap in HSE06 is 4.66 eV, and without phonons nothing is absorbed between the two.", "The transition across r²SCAN's least direct gap is weak: its Kane energy 2|p|²/m is 0.01 eV, as a mean over polarisations (0.00 along a, 0.01 along b and 0.02 along c). That is summed over the 2 transitions within about 0.03 eV of the lowest. No transition at that point up to 3.0 eV higher has a mean Kane energy of 1 eV. But absorption is strong just above that gap, so the transition across the least direct gap doesn't describe the edge.", "Up to 12 eV, the mean ε₂, smoothed by 0.1 eV, has 6 peaks, of which the lowest in energy and the most prominent are 1.2 at 5.4 eV, 2.1 at 6.1 eV, 0.81 at 8.9 eV and 0.58 at 9.7 eV.", "The shift exceeds the gap that it corrects, so the strength of the absorption near the edge is uncertain. Where that absorption is strong, the index is uncertain too, even at long wavelengths. In a magnet one shift for all transitions is crude, and those within an ion's own shell, which colour many such crystals, are missing.", "The remaining notes are on the crystal's structure and ground state.", "The crystal's relaxation moved far from the starting structure.", "The crystal lies 42 meV per atom above another structure of this formula, a measured one (COD 1534089) in space group I4/mcm.", "Without a U, the gap in r²SCAN of a compound with moments on an open d shell can be several times too narrow."]}, "run_times": {"this_property": ["HSE06 single point with band energies (24 atoms, 24 k-points, bands at 4 k-points, spin-polarised): 71 s on 16 vCPUs (AMD EPYC).", "r²SCAN single point with independent-particle optics (24 atoms, 120 k-points, 60-point k-mesh for the optics, 205 bands, k·p interpolation between the k-points, spin-polarised): 81 s on 16 vCPUs (AMD EPYC).", "r²SCAN single point with independent-particle optics (24 atoms, 120 k-points, 1 k-point for the optics, 51 empty bands, spin-polarised): 57 s on 16 vCPUs (AMD EPYC).", "Together these used 56 vCPU-minutes."]}}